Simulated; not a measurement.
{"property": "core-level binding energies and their shifts (XPS)", "surface": "Ir(111), with a quarter layer of O in fcc hollows (2×2)", "species": "HNMe2 (dimethylamine), adsorbed whole. Its N is bonded to 1 Ir of the surface.", "structure_from": "r²SCAN+rVV10 in our DFT code relaxed it, after a search with a learned potential. It's the lowest structure found in which the adsorbate stays whole, and its reactions, which may lead lower, weren't searched for. In that functional it lies at -1.84 eV from the clean slab and the free adsorbate.", "series": ["Core levels after adsorption of ammonia and the methylamines on Ir(111), with a quarter layer of O in fcc hollows (2×2), changing the number of methyl groups", "Core levels after adsorption of the secondary amines on Ir(111), with a quarter layer of O in fcc hollows (2×2), changing the alkyl groups", "Core levels after adsorption of HNMe2 on metals with adsorbed O, changing the metal, with its usual cover of O"], "slab": "The slab was cut from the bulk crystal, with 4 atomic layers. The lowest 2 are held at the bulk's places. Here its cell has 64 Ir, 4 O, 2 C, N and 7 H in all, on 1.02 nm², which makes 0.98 of the added species per nm².", "definition": "A binding energy is the energy that takes one electron out of that atom's core shell, with the other electrons relaxed and the nuclei held, as in the main line of an X-ray photoelectron spectrum (XPS). It counts from the Fermi level. For a shift from a gas, the clean face's work function is added. A shift is this line less the other, so that a positive one is a higher binding energy. Its initial-state part is the change in the depth of the shell's Kohn–Sham level without a hole, and its final-state part is the rest, which is negative where the hole is better screened. Satellites, multiplets and vibrations are left out.", "method": "Plane-wave PAW DFT in VASP 6.6.1, in r²SCAN, RPBE and PBEsol, all on that one structure, with a cutoff of 450 eV, real-space projectors, Gaussian smearing of 0.15 eV, a shifted 3×3 mesh, and the Coulomb kernel cut off across the vacuum. The PAW files are Ir, O, C, N_GW and H. Each energy is the difference of two self-consistent total energies, with and without the hole (ΔSCF). The hole is spherical and has no spin, and the rest of the core is frozen. The runs have no spin. The electron goes to the Fermi level. Our own classical correction, for a charge and its mirror image with the calculated dipole, takes out the repulsion of the hole's periodic images. Charges are Bader's, from critic2, and count the hole's own. They're only a rough guide to a shift, since a hole makes its atom's basin swell, and the border between two atoms of one element moves easily. So a species' gain of Bader electrons overstates what the hole draws from the slab, most of all where its atom is bonded to the surface. A bond here is a distance within about 0.4 Å of the sum of two covalent radii.", "scale": "The calculation gives only differences, so each functional is made to match one measured line of each element, which no shift depends on: N 1s at 405.52 eV in NH3 gas (as given by Jana and Herbert, 2023); C 1s at 290.84 eV in CH4 gas (as given by Wang and Chong, 2025); Ir 4f7/2 at 60.8 eV from the Fermi level in iridium (as given by the X-Ray Data Booklet).", "known_errors": "Our lab check was on faces of metals, clean and with atoms or small molecules. r²SCAN missed 19 measured shifts of the substrate's own top atoms by 0.07 eV on average, or 20% of their mean size (RPBE by 0.06 eV and PBEsol by 0.06 eV), and by 0.1 at most, and had the right sign in 15 of the 15 of 0.2 eV or more. It missed 34 binding energies by 0.20 eV on average, or 0.05% (RPBE by 0.26 eV and PBEsol by 0.27 eV), and by 0.7 at most. In a change of those from one species or surface to another it missed by 0.29 eV, or 23% of the changes' mean size. That met our own marks. It had no case like this one, with such a species on this sort of substrate, so these values' errors may be larger. On the molecules by which we chose the PAW files, r²SCAN's shifts differed on average from those of all-electron PySCF, whose whole core relaxes, by 0.04 eV for N (1%; 8 molecules; 0.02 eV in the final-state part alone) and 0.05 eV for C (1%; 10 molecules; 0.03 eV in the final-state part alone). No all-electron calculation has tested the frozen core of Ir. In tests on Al, Cu or Ru, a line moved by 0.02 eV on average and 0.07 at most with the holes twice as far apart, at the same coverage (6 holes, in PBEsol); by 0.01 eV on average and 0.02 at most with a finer k-mesh (6 holes, in PBEsol); by 0.04 eV on average and 0.14 at most with a cutoff of 600 eV and exact projectors (6 holes, in r²SCAN). At the top of a tall species the holes' distance moved one by 0.11 eV. No thicker slab of a metal was tested. No shift of a surface species from a free molecule was checked against measurements, and such a one also has the error of the face's vacuum level. The lines are for this coverage, and include the field of the species in the other cells. In three PBEsol tests outside metals, a quarter of the coverage moved a line by 0.14 to 0.37 eV, or 14 to 27% of the species' change to the vacuum level. A line also depends on its structure: bonds 0.02 Å shorter moved one molecule's Hf 4f by 0.22 eV.", "substrate": {"about": "Its own lines are of a hole in a supercell of 64 atoms of the bulk crystal, at the slab's calculated lattice. The scales' crystals have lattices of their own, so even a pure metal's line can differ a little from the one that sets its scale.", "binding_energy_eV": {"Ir 4f7/2": {"r²SCAN": 60.81, "RPBE": 60.81, "PBEsol": 60.81}}, "clean_face's_work_function_eV": {"r²SCAN": 5.71, "RPBE": 5.47, "PBEsol": 5.73}, "work_function_with_the_species_in_r²SCAN_eV": 4.57}, "lines": [{"line": "N 1s", "atom": "N1", "which_is": "N in HNMe2, bonded to H and 2 C, and to Ir of the surface", "atoms_like_it_with_itself": 1, "bond_lengths_ang": {"H": [1.02], "C": [1.48, 1.48], "surface Ir": [2.2]}, "height_over_the_clean_face's_outermost_heavy_atom_ang": 1.1, "binding_energy_eV": {"r²SCAN": 399.81, "RPBE": 399.9, "PBEsol": 399.93}, "shifts": [{"from": "free HNMe2's N bonded to H and 2 C", "eV": {"r²SCAN": 0.66, "RPBE": 0.53, "PBEsol": 0.7}, "initial-state_part_in_r²SCAN_eV": 3.75, "final-state_part_in_r²SCAN_eV": -3.09}], "in_r²SCAN": {"bader_charge_without_and_with_the_hole_e": [-1.07, -1.17], "species'_gain_of_bader_electrons_with_the_hole": 0.42, "correction_for_the_hole's_images_already_included_eV": -0.06}}, {"line": "C 1s", "atom": "C2", "which_is": "C in HNMe2, bonded to 3 H and N", "atoms_like_it_with_itself": 2, "bond_lengths_ang": {"H": [1.08, 1.09, 1.09], "N": [1.48]}, "height_over_the_clean_face's_outermost_heavy_atom_ang": 1.8, "binding_energy_eV": {"r²SCAN": 285.21, "RPBE": 285.29, "PBEsol": 285.2}, "shifts": [{"from": "free HNMe2's C bonded to 3 H and N", "eV": {"r²SCAN": -0.48, "RPBE": -0.6, "PBEsol": -0.48}, "initial-state_part_in_r²SCAN_eV": 1.77, "final-state_part_in_r²SCAN_eV": -2.25}], "in_r²SCAN": {"bader_charge_without_and_with_the_hole_e": [0.26, -0.81], "species'_gain_of_bader_electrons_with_the_hole": 0.32, "correction_for_the_hole's_images_already_included_eV": -0.11}}, {"line": "Ir 4f7/2", "atom": "Ir3", "which_is": "surface Ir bonded to 9 Ir, and to N of the species", "atoms_like_it_with_itself": 1, "bond_lengths_ang": {"Ir": "2.71 to 2.79", "species N": [2.2]}, "height_over_the_clean_face's_outermost_heavy_atom_ang": -1.1, "binding_energy_eV": {"r²SCAN": 60.48, "RPBE": 60.48, "PBEsol": 60.49}, "shifts": [{"from": "the substrate's own line", "eV": {"r²SCAN": -0.33, "RPBE": -0.33, "PBEsol": -0.32}, "initial-state_part_in_r²SCAN_eV": -0.44, "final-state_part_in_r²SCAN_eV": 0.11}], "in_r²SCAN": {"bader_charge_without_and_with_the_hole_e": [0.12, -0.05], "correction_for_the_hole's_images_already_included_eV": 0.0}}], "agreement_of_the_functionals": {"shifts_whose_sign_they_agree_on": 3, "shifts_whose_sign_they_disagree_on": 0, "their_mean_span": "0.10 eV, or 21% of the shifts' mean size"}, "clean_face's_top_atoms'_binding_energies_in_r²SCAN_eV": ["Ir bonded to O and 9 Ir, 1.2 Å deep: 60.71", "Ir bonded to 9 Ir, 1.3 Å deep: 60.08", "Ir bonded to 12 Ir, 3.4 Å deep: 60.88"], "structure": {"about": "In Å, with z along the outward normal. The atoms with lines are numbered, and the rest of the species and the slab's nearest atoms follow.", "cell_ang": [[10.844, 0.0, 0.0], [-5.422, 9.391, 0.0], [0.0, 0.0, 21.0]], "atoms": ["N1 0.00 0.00 0.00", "C2 -1.20 -0.52 0.69", "Ir3 0.00 -0.05 -2.20", "C 1.19 -0.55 0.69", "H 2.10 -0.10 0.31", "H 1.11 -0.35 1.76", "H 1.22 -1.63 0.53", "H 0.01 1.01 0.13", "H -2.10 -0.04 0.32", "H -1.10 -0.33 1.77", "H -1.26 -1.60 0.53", "O -2.72 1.55 -1.08", "O 2.71 1.55 -1.08", "O -0.01 -3.17 -1.07", "Ir 2.72 -0.09 -2.31", "Ir -1.42 -2.36 -2.30", "Ir -2.73 -0.10 -2.31", "Ir 1.41 -2.37 -2.30", "Ir -1.30 2.36 -2.29", "Ir 1.29 2.36 -2.29", "Ir 0.00 -1.59 -4.51", "Ir -1.35 0.74 -4.52", "Ir 1.34 0.74 -4.51"]}, "run_times": ["the ground state of a slab in VASP, in PBEsol and then RPBE and then r²SCAN (78 atoms): 3,249 s on 16 vCPUs (AMD EPYC).", "a core hole of a slab in VASP, in PBEsol and then RPBE and then r²SCAN, 3 runs (78 atoms): 1,778 to 2,212 s each on 16 vCPUs (AMD EPYC, Intel Xeon)."]}